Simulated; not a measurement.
{"formula": "RbSn2(PO4)3", "space_group": "R-3", "property": "point defect", "of": {"defect": "Al on Sn's site", "site": ["Sn", "6c", 0, 0, 0.1493]}, "method": {"name": "r²SCAN supercell at one k-point, searched from several starting structures in PBEsol, relaxed in VASP, given its energies by single points in our DFT code, corrected for its size, and set against HSE06's band edges", "program": "VASP 6.6.1 for the supercells' structures, with our DFT code for their energies, our DFT code for the band edges and the permittivity, and pydefect 0.10.1 for the correction", "known_error": "Twenty-four acceptors' levels were 0.26 eV from measured ones on average, and mostly too deep, and localised holes were up to 0.8 eV too deep; formation energies were 0.5 eV off for Schottky and Frenkel pairs, nearly all in halides, and a like calculation of neutral oxygen vacancies was 0.8 eV off. All those tests but the oxygen vacancies' had VASP's energies for the supercells, and not our DFT code's. The cells weren't relaxed again in our DFT code, which would usually change the energies only slightly. A capture's relaxation and emission peak are more sensitive to that."}, "notes": ["The remaining notes are on the crystal's structure and ground state.", "The gap in r²SCAN is typically 20 to 30% too narrow, by our tests."], "caution": "Some of these results are doubtful; see the notes after them.", "structure": {"cell": {"a": 8.332, "c": 24.115}, "sites": [["Rb", "3a", 0, 0, 0], ["Rb", "3b", 0, 0, 0.5], ["Sn", "6c", 0, 0, 0.1493], ["Sn", "6c", 0, 0, 0.3443], ["P", "18f", 0.0017, 0.2894, 0.2505], ["O", "18f", 0.0299, 0.8265, 0.0955], ["O", "18f", 0.0392, 0.2174, 0.1965], ["O", "18f", 0.0743, 0.8557, 0.3964], ["O", "18f", 0.0896, 0.8593, 0.7042]], "relaxed_in": "r²SCAN", "starting_structure": "a measured one from the Crystallography Open Database"}, "values": {"host_band_gap_eV": 5.7, "stable_charges": [0, -1], "further_charges_may_be_stable": true, "transition_levels": [{"charges": "0/-1", "above_valence_band_eV": 1.99, "below_conduction_band_eV": 3.71, "kind": "hole localised at the defect"}], "formation_energy_with_fermi_level_at_valence_band_top_eV": {"0": 1.58, "-1": 3.57}, "formation_energy_with_fermi_level_in_mid_gap_eV": 0.72, "growth_for_these_energies": {"favours_the_defect": "most", "chemical_potentials_from_elements_at_0_K_eV": {"Al": -6.87, "Sn": -3.41}, "in_equilibrium_with": ["O₂ gas at 1000 K and 1 bar", "solid AlPO₄ from the Materials Project", "solid RbAlP₂O₇ (structure by analogy)"]}, "unpaired_electrons": {"0": 1, "-1": 0}, "capture_of_a_carrier": {"charge_before": 0, "captures": "electron", "zero_phonon_line_eV": 3.71, "relaxation_energy_eV": 1.56, "mean_phonon_energy_meV": 84, "huang_rhys_factor": 18.5, "classical_barrier_to_nonradiative_capture_eV": 0.74, "emission_peak_if_radiative_eV": 2.15, "emission_width_at_300_K_eV": 0.89}}, "ground_state": {"method": "r²SCAN", "program": "our DFT code", "energy_above_hull_meV_per_atom": 0, "magnetic_order": "none"}, "notes_on_the_results": {"notes": ["Charges from +3 to −1 were calculated, in a supercell of 108 atoms whose images lie 9.4 Å apart. There, at one mean-value k-point, away from Γ, VASP relaxed 16 defect structures with PBEsol, and then, with r²SCAN, the best at each charge that the defect held. A relaxation stops, often at its first step in the second functional, once it is predicted to gain under 4 meV more in the first or 8 meV in the second, and that gain is counted. One that runs out of steps may have up to 50 meV left. The size correction (after Kumagai and Oba) uses a static permittivity of 6.7. Of two sites it is on the one that is lowest at a charge of −1, by 0.11 eV in PBEsol. Its other charges were started only there, and on another site its levels may differ.", "Aligned by the mean electrostatic potential, HSE06's valence-band top lies 0.86 eV below r²SCAN's, and its conduction-band bottom 0.28 eV above r²SCAN's, whose gap is 4.56 eV with the supercell's settings. These values leave out spin–orbit coupling, which hardly changes the ground state's gap. Unless it is said below, a deep level stays put while those edges move, so its depth changes by that edge's shift.", "The formation energies and levels are from single points in our DFT code with r²SCAN, at the same k-point, on the structures that VASP relaxed: the perfect cell's and the defect's at charges of +3, +2, +1, 0 and −1, and also as the trapped hole distorts it. The elements' energies are our DFT code's too, as the chemical potentials are. The structures, the spins, the orbitals that decide which states count and the relaxation that follows a capture are VASP's. So are r²SCAN's own gap and band edges above, and the energy by which the perfect crystal traps a carrier, which therefore compares only roughly with the energies here.", "At the level (0/−1) the hole is localised on a single O (one with 1 Al, 1 P and 1 Rb neighbours). Its energy is taken from the orbital that it empties, in the distorted cell with that orbital filled, since r²SCAN would spread it out, and moves with the valence-band top from r²SCAN to HSE06. It isn't known whether the defect can turn positive, since no starting structure put a second hole into the first one's distortion.", "At a charge of −1, it has 6 O at 1.89 to 1.92 Å, where Sn had 6 O at 2.02 to 2.05 Å. At a charge of 0 the defect has the localised hole. 71% of its orbital is on one O, with 17% on another O nearby. The first O's bond to P, of 1.50 Å, lengthens by 0.08 Å, its bond to Al, of 1.90 Å, lengthens by 0.23 Å, and its bond to Rb, of 3.44 Å, lengthens by 0.03 Å.", "At a charge of 0 the defect can capture an electron from the conduction-band bottom, which frees 3.71 eV. The atoms then move, by 3.0 amu^½ Å in mass-weighted distance, and give 1.56 eV to phonons, so the emission peaks at 2.15 eV. Of that relaxation, 0.35 eV is the correction for the cell's size, mostly for the ions' polarisation beyond it. The motion and its forces are only those within the cell. By the forces that set off that motion, the phonons' mean energy is 84 meV, and so the Huang–Rhys factor is 19. That makes the band 0.85 eV wide at half its height in the cold, and 0.89 eV at 300 K. The two states' parabolas cross 0.74 eV up, which is the classical barrier to capture without light. Any error in HSE06's gap passes into these energies. Stiff modes rule the phonons' mean energy, so the Huang–Rhys factor is a lower bound. The electron is taken from its band's edge, though by this method it first traps itself in this crystal, by 0.64 eV, which would lower the zero-phonon line by as much. In our tests in GaN, this method's emission peaks were 0.15 to 0.9 eV too low.", "At a charge of +1, r²SCAN's own state would be stable. It is left out, since this method can't put a further hole's energy on the same footing as the trapped first one's, so the defect may well turn positive.", "These further numbers aren't settled. A state at a charge of +1 isn't counted, since this method can't put a further, loosely held hole on the same footing as the trapped first one. If it is counted, then by r²SCAN's own states, at +3, +2, +1, 0 and −1, without the trapped one, (+1/0) lies 0.83 eV above the valence-band top.", "By this method a hole also traps itself in the perfect crystal, by 0.92 eV, so no more than the rest of its depth binds it to the defect.", "O₂ is taken as no richer than at 1000 K and 1 bar, and all else is at 0 K. With the Fermi level less than 2.13 eV below the conduction-band bottom its energy is below zero, so it would form until it had pushed the Fermi level back.", "Only the nearest neighbours are listed, so longer bonds may be left out. HSE06 often makes so wide a gap too narrow, by a few tenths of an eV or, in the widest, by over 2 eV, so levels may lie further from one edge or both than is given, and one just inside the true gap may be missed. The edges' error also passes into the formation energies of charged states, and of those with a shallow or localised carrier."]}, "run_times": {"this_property": ["Our DFT code, r²SCAN single point (36 atoms, 25 k-points): 11 s on 4 vCPUs (AMD EPYC).", "Our DFT code, HSE06 single point (36 atoms, 16 k-points): 59 s on 16 vCPUs (AMD EPYC).", "Our DFT code, r²SCAN single point with band energies (36 atoms, 50 k-points, bands at 4 k-points): 9 s on 16 vCPUs (AMD EPYC).", "Our DFT code, r²SCAN DFPT Γ-point phonons, permittivity and Born charges with their ground state (36 atoms, 25 k-points, further k-points of its own for the field's response): 83 s on 16 vCPUs (AMD EPYC).", "pydefect, finite-size charge corrections, 27 runs: 2 to 7 s each on 4 vCPUs (AMD EPYC), summing to 82 s.", "Our DFT code, r²SCAN single point, 7 runs (108 atoms, 1 k-point): from 35 s (charged cell) to 2.8 min (spin-polarised, charged cell) on 4 vCPUs (Intel Xeon), summing to 9.2 min.", "Our DFT code, r²SCAN single point with band energies (36 atoms, 50 k-points, bands at 13 k-points): 83 s on 4 vCPUs (Intel Xeon).", "Its runs, timed or not, include those on the perfect crystal, and any on an element, but not those behind its hull of competing phases."]}}